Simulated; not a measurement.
{"formula": "Sr2Zn2O2TeSe", "space_group": "P3m1", "property": "band gap under pressure", "method": {"name": "r²SCAN, from cells of slightly less and more volume with the shape and atoms relaxed, at 0 K", "program": "dft", "known_error": "In our tests of r²SCAN on nine mostly stiff crystals without moments, the gap's dE/d ln V was on average 1.0 eV from the measured one and its dE/dP 7 meV per GPa, though a soft crystal's error per GPa can be many times that."}, "notes": ["The slopes leave out spin–orbit coupling, which can change them.", "The remaining notes are on the crystal's structure and ground state.", "The gap of an oxide of Zn, Cd, In or tetravalent Sn in r²SCAN is often half the real one.", "With spin–orbit coupling a gap in r²SCAN is usually too narrow, so it needn't be nearer the real one than the gap without."], "values": {"gap_slope_with_pressure_meV_per_GPa": 47.4, "gap_slope_with_log_volume_eV": -2.63, "least_direct_gap_slope_with_log_volume_eV": -2.63, "hydrostatic_bulk_modulus_GPa": 55.5}, "structure": {"cell": {"a": 4.108, "c": 12.067}, "sites": [["Sr", "1a", 0, 0, 0], ["Sr", "1b", "1/3", "2/3", 0.4803], ["Zn", "1c", "2/3", "1/3", 0.2718], ["Zn", "1c", "2/3", "1/3", 0.7916], ["O", "1c", "2/3", "1/3", 0.4283], ["O", "1c", "2/3", "1/3", 0.9483], ["Te", "1a", 0, 0, 0.6977], ["Se", "1b", "1/3", "2/3", 0.198]], "relaxed_in": "r²SCAN", "starting_structure": "a calculated one from the Open Quantum Materials Database"}, "ground_state": {"method": "r²SCAN", "program": "dft", "energy_above_hull_meV_per_atom": 13, "band_gap_eV": 1.49, "band_gap_with_spin_orbit_eV": 1.22, "magnetic_order": "none"}, "notes_on_the_results": {"notes": ["With 2% less and more volume (steps of 0.02 in ln V), and the shape and atoms relaxed, the pressure changes by +1.17 and −1.06 GPa, which is a bulk modulus of 55.5 GPa. Each 1% of volume changes a by 0.26% and c by 0.48%.", "The r²SCAN gap changes by +51 meV when squeezed and by −55 meV when stretched, so dE/d ln V is −2.63 eV and dE/dP is 47.4 meV per GPa.", "The gap stays direct, so the least direct gap has nearly the same slope."]}, "run_times": {"this_property": ["r²SCAN relaxation in a fixed cell, 5 runs (8 atoms, 225 k-points): from 21 s (2 steps) to 42 s (6 steps) on 4 vCPUs (AMD EPYC), summing to 2.4 min.", "r²SCAN single point with band energies, 3 runs (8 atoms, 72 k-points, bands at 33 k-points): 16 to 17 s each on 4 vCPUs (AMD EPYC), summing to 50 s.", "Together these used 13 vCPU-minutes."]}}